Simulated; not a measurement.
{"series": "The hops that limit the travel of guests with a vacancy of Ti in C54 TiSi2", "what_changes": "the guest", "about": "These values are gathered from the members' own records, and the series may have further members that aren't given here. A pair of members is compared in the methods that have both. The methods disagree on it if two put it in opposite orders, each by more than any stated margin, and it's otherwise too close to tell if one is within that margin. Signs are counted likewise. A percentage is null where the mean size is within the margin. Agreement between methods doesn't show that they're right.", "quantities": [{"quantity": "the migration volume, in Å³", "methods_and_checks": ["Plane-wave PAW DFT, from supercells' stresses, with each method on its own lattice. This kind missed its check against measurements. The main methods missed five measured migration volumes, all small and four of them in metals, by 93% of their mean size on average, and one in its sign. PBEsol came within 15% on average of ten activation volumes of diffusion in Cu, Ag, Au and Al, but those are mostly the vacancy's formation. Five interstitials' anisotropies at rest in bcc metals came within 4% on average, though four were measured only as one range. No compound or saddle's anisotropy was checked. The k-mesh suits the barrier and the migration volume, in which its error mostly cancels, but is coarse for each state's own relaxation volume and dipole. "], "members": [{"member": "Ag on a site of Ti paired with a vacancy of Ti", "note": "The atom that moves most is Ti."}, {"member": "Al on a site of Ti paired with a vacancy of Ti", "note": "The atom that moves most is Ti.", "r²SCAN": 9.9, "RPBE": 10.3}, {"member": "Au on a site of Ti paired with a vacancy of Ti", "note": "The atom that moves most is Ti."}, {"member": "Cr on a site of Ti paired with a vacancy of Ti", "note": "The atom that moves most is Ti.", "r²SCAN": 9.3, "RPBE": 9.8}, {"member": "Ga on a site of Ti paired with a vacancy of Ti", "note": "The atom that moves most is Ti.", "PBEsol": 10.6, "r²SCAN": 12.6, "RPBE": 12.1}, {"member": "Ge on a site of Ti paired with a vacancy of Ti", "note": "The atom that moves most is Ti.", "PBEsol": 12.3, "r²SCAN": 13.8, "RPBE": 13.4}, {"member": "In on a site of Ti paired with a vacancy of Ti", "note": "The atom that moves most is Ti.", "RPBE": 9.9}, {"member": "Mn on a site of Ti paired with a vacancy of Ti", "note": "The atom that moves most is Ti.", "PBEsol": 8.7, "RPBE": 10.0}, {"member": "Nb on a site of Ti paired with a vacancy of Ti", "note": "The atom that moves most is Nb.", "PBEsol": 8.7, "r²SCAN": 9.5, "RPBE": 10.1}, {"member": "Ni on a site of Ti paired with a vacancy of Ti", "note": "The atom that moves most is Ti."}, {"member": "Pd on a site of Ti paired with a vacancy of Ti", "note": "The atom that moves most is Ti."}, {"member": "Pt on a site of Ti paired with a vacancy of Ti", "note": "The atom that moves most is Ti."}, {"member": "Ru on a site of Ti paired with a vacancy of Ti", "note": "The atom that moves most is Ti.", "r²SCAN": 9.5, "RPBE": 9.9}, {"member": "Sn on a site of Ti paired with a vacancy of Ti", "note": "The atom that moves most is Ti.", "PBEsol": 8.7, "r²SCAN": 9.5, "RPBE": 9.8}, {"member": "Ta on a site of Ti paired with a vacancy of Ti", "note": "The atom that moves most is Ta.", "PBEsol": 9.1, "r²SCAN": 9.9, "RPBE": 10.4}, {"member": "Zn on a site of Ti paired with a vacancy of Ti", "note": "The atom that moves most is Ti.", "PBEsol": 9.8, "r²SCAN": 11.2}, {"member": "vanadium on a site of Ti paired with a vacancy of Ti", "note": "The atom that moves most is V.", "PBEsol": 9.9, "r²SCAN": 11.9, "RPBE": 11.5}]}]}